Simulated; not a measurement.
{"formula": "BaSnS2", "space_group": "P2_1/c", "property": "the gap in a hybrid whose share of exact exchange follows the crystal's screening", "method": {"name": "a dielectric-dependent hybrid, starting from the crystal as relaxed in r²SCAN+rVV10", "program": "dft", "run_in": "DD-r²SCANH with spin–orbit coupling", "in_general": "DD-r²SCANH is r²SCAN with a share 1/ε∞ of exact exchange at every range. Elements beyond Ni bring spin–orbit coupling, except beside some lanthanides. Zero-point motion, narrowing wide gaps by up to 1 eV, is omitted. Allowing for both, over 39 solids (Riemelmoser et al., 2026, Nat. Commun. 17, 8323) its mean error was 0.1 eV for gaps under 4.5 eV and 0.4 above. HSE06 rivals it only below 2 eV. The DFT code gives the permittivity and the levels, and our own scripts find the band edges among them.", "caveats": ["This hybrid has no fitted number, but its authors chose r²SCAN as its base by agreement with measured band gaps, and this crystal may have been among those compared."]}, "values": {"band_gap_by_DD-r²SCANH_in_eV": 2.74, "excess_of_the_least_direct_gap_over_the_band_gap_by_DD-r²SCANH_in_eV": 0.17, "electronic_permittivity_by_r²SCAN": 6.47}, "structure": {"cell": {"a": 6.102, "b": 12.155, "c": 6.262, "beta": 97.26}, "sites": [["Ba", "4e", 0.063, 0.1188, 0.2594], ["Sn", "4e", 0.4527, 0.6317, 0.6979], ["S", "4e", 0.1311, 0.125, 0.7669], ["S", "4e", 0.4221, 0.6605, 0.1061]], "relaxed_in": "r²SCAN+rVV10", "starting_structure": "a measured one from the Crystallography Open Database"}, "notes_on_the_results": {"notes": ["The DFT code calculated the crystal as relaxed in r²SCAN+rVV10, with no atom moved, in the dielectric-dependent hybrid DD-r²SCANH, which here is r²SCAN with 15.5% exact exchange at every range.", "That share is the inverse of the electronic permittivity, which by perturbation theory in r²SCAN is 6.47, the mean of the principal values 6.19, 6.45 and 6.77.", "Band gap in DD-r²SCANH, with spin–orbit coupling: 2.74 eV, indirect, from a point near k = (0.46, 0, −0.36) to the zone-boundary point k = (0.5, 0, 0). The least direct gap is 2.91 eV, at the zone-boundary point k = (0.5, 0, 0). Without the coupling the band gap is 2.76 eV. The change that the coupling makes was found on a coarser k-mesh. Here k is in the reciprocal axes of the conventional cell."]}, "run_times": {"this_calculation": ["r²SCAN DFPT permittivity and Born charges with their ground state (16 atoms, 40 k-points, further k-points of its own for the field's response): 41 s on 16 vCPUs (AMD EPYC).", "r²SCAN-based global hybrid single point with band energies, 2 runs (16 atoms): 58 s (8 k-points, bands at 5 k-points) and 4.3 min (20 k-points, bands at 7 k-points) on 16 vCPUs.", "r²SCAN+SOC single point with band energies (16 atoms, 16 k-points, with a search for the band edges over many further k-points): 18 s on 16 vCPUs (AMD EPYC).", "r²SCAN-based global hybrid+SOC single point with band energies (16 atoms, 8 k-points, bands at 1 k-point): 3.0 min on 32 vCPUs (AMD EPYC).", "Together these used 3.2 vCPU-hours."]}}